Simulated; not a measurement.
{"formula": "Cd(H2PO2)2", "space_group": "C2/c", "property": "band gap", "method": {"name": "HSE06, without phonons or spin–orbit coupling, but for the values that name the coupling", "program": "dft"}, "notes": ["HSE06's band edges were sought on its k-mesh, at points where the ground state's bands lie at or near their edges, and where its own levels pointed to a narrower gap. So a place that symmetry doesn't fix is usually taken from those bands, and is only rough.", "Coordinates of k are in the reciprocal axes of the conventional cell."], "values": {"band_gap_eV": 6.36, "gap_type": "indirect", "valence_top_at": "near k = (1.01, 0.39, −0.36)", "conduction_bottom_at": "near k = (1, 0.24, 0)", "least_direct_gap_eV": 6.44, "least_direct_gap_at": "near k = (0.85, 0.26, −0.19)", "band_gap_with_spin_orbit_eV": 6.35}, "structure": {"cell": {"a": 15.118, "b": 5.468, "c": 6.397, "beta": 103.09}, "sites": [["Cd", "4e", 0, 0.1759, 0.25], ["H", "8f", 0.1706, 0.2114, 0.9423], ["H", "8f", 0.2215, 0.3005, 0.6512], ["P", "8f", 0.1427, 0.3095, 0.734], ["O", "8f", 0.0727, 0.1322, 0.6077], ["O", "8f", 0.1153, 0.4272, 0.246]], "relaxed_in": "r²SCAN+rVV10", "starting_structure": "a measured one from the Crystallography Open Database"}, "ground_state": {"method": "r²SCAN+rVV10", "program": "dft", "energy_above_hull_meV_per_atom": 50, "band_gap_eV": 5.21, "magnetic_order": "none"}, "notes_on_the_results": {"notes": ["The gap with spin–orbit coupling is HSE06's, less the 0.01 eV that the coupling takes from the gap in r²SCAN on this structure."], "on_the_method": {"known_error": "In our tests on 19 crystals other than halides to which it gave over 6 eV, HSE06 missed the measured gap, mostly an edge of absorption, by 0.65 eV on average, and was usually too narrow."}}, "run_times": {"this_property": ["HSE06 single point with band energies (22 atoms, 30 k-points, bands at 9 k-points): 27 s on 16 vCPUs (AMD EPYC).", "r²SCAN single point (22 atoms, 48 k-points): 9 s on 4 vCPUs (AMD EPYC).", "r²SCAN single point (22 atoms, 200 k-points): 11 s on 16 vCPUs (AMD EPYC).", "r²SCAN single point with band energies, 3 runs (22 atoms, 48 k-points): from 7 s (bands at 45 k-points) to 12 s (bands at 106 k-points) on 16 vCPUs (AMD EPYC), summing to 28 s.", "r²SCAN+SOC single point with band energies (22 atoms, 48 k-points, with a search for the band edges over many further k-points): 14 s on 16 vCPUs (AMD EPYC).", "Together these used 22 vCPU-minutes.", "Of these, the runs added for a study of the band edges with spin–orbit coupling (methods run: r²SCAN, r²SCAN+SOC) used 15 vCPU-minutes.", "A calculation may also rest on runs that weren't added for it."]}}